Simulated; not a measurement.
{"material": "Nb₆C₅ on GaAs(001)", "family": "metallic compounds on III–V and II–VI semiconductors", "design": {"semiconductor": "GaAs", "face": "(001)", "contact": "Nb6C5"}, "name": "Nb₆C₅ on GaAs(001)", "semiconductor": "GaAs", "semiconductor_face": "(001)", "contact": "Nb6C5", "contact_structure": "relaxed from COD 1536531", "contact_space_group": "C2/m", "spin": "none, so any magnetic order is left out", "terminating_element": null, "segregated_element": null, "method": "Periodic cells of alternating semiconductor and contact, each with two interfaces and its own orientation of the contact, which takes the strain. The learned potential PET-MAD chose each cell's endings and arrangement. Our DFT code then relaxed all but the semiconductor's middle in r²SCAN (PAW, 480 eV). A barrier joins r²SCAN's Fermi level to the bulk's HSE06 band edges through the electrostatic potential in that middle, with spin–orbit coupling in the valence edge. It and the interface energy are means of the cell's two interfaces. The interface energy is against the bulk semiconductor and the strained contact, whose strain energy is the learned potential's, at the chemical potentials given, which are in the middle of any range that is left free, and against the pure element for any added atoms. That with no reservoir has each cell at the potentials that favour it least, of those that the two crystals allow. A relaxation has settled once its forces are under 0.12 eV/Å and the next step promises under 0.03 eV, or once they are under 0.35 eV/Å and two steps have gained under 0.03 eV.", "check_against_measurements": {"summary": "This method failed its comparison with measurements on such contacts. Against 47 published barriers of cleanly laid contacts on III–V crystals, nearly all pure metals and two on an antimony-covered face, it was 0.30 eV off (root mean square), and 0.19 eV too low on average. The difference between two contacts on one crystal was 0.22 eV off, which is worse than the 0.17 eV of predicting none, though the difference between two semiconductors under one metal did beat that. These compounds, the ordered alloys and interface energies are unchecked. So these values are this method's, and aren't known to be a real contact's.", "properties": {}}, "notes": ["arsenic's chemical potential is against its layers as r²SCAN relaxed them, which lie much further apart than in grey arsenic", "every interface is clean and at 0 K; the search lets the outer 3 to 4 Å of each crystal mix, which for a reactive metal can take up most or all of the contact, as that may be only 11 Å thick", "the search is short and can miss the lowest arrangement, and the barriers have no image lowering or band bending", "the k-mesh is shifted to leave out the zone's centre, so states at a band's very edge aren't sampled; a negative barrier means that the Fermi level lies in the band, and its size is rough", "VASP supplied the band edges' small steps from the k-mesh to the true extrema, and the spin–orbit shift"], "caution": "Some of these results are doubtful; see the notes after them.", "electron_barrier_eV": 0.37, "hole_barrier_eV": 0.86, "hse06_band_gap_eV": 1.23, "interface_energy_J_per_m2": 0.96, "interface_energy_with_no_reservoir_J_per_m2": 1.63, "values_are": "means over the cells", "cells_without_a_result": 0, "barrier_standard_error_eV": 0.1, "barrier_standard_error_is": "from the 0.14 eV by which such a contact's cells usually scatter", "chemical_potentials_against_the_elements_eV": {"Ga": -0.45, "As": -0.45, "Nb": -0.69, "C": -0.83}, "cells": [{"contact_face": "(001)", "contact_strains_percent": [3.3, -0.4], "area_angstrom2": 80.4, "formula": "C39As45Ga42Nb54", "electron_barrier_eV": 0.28, "hole_barrier_eV": 0.94, "interface_energy_J_per_m2": 0.97, "k_mesh": [6, 2, 1], "largest_force_eV_per_angstrom": 0.057, "relaxation_settled": true, "thickest_mixed_layer_angstrom": 0.0, "contact_atoms": 93, "contact_atoms_over_3.6_angstrom_from_the_semiconductors": 63, "structure_from_the_learned_potential": {"lattice_angstrom": [[4.01, 4.01, 0.0], [-12.029, 8.019, 0.0], [6.13, -1.407, 39.179]], "species": ["Nb", "Nb", "Nb", "Nb", "Nb", "Nb", "Nb", "Nb", "Nb", "C", "C", "C", "C", "C", "C", "C", "C", "C", "Nb", "Nb", "Nb", "Nb", "Nb", "Nb", "Nb", "Nb", "Nb", "As", "As", "As", "As", "As", "Ga", "Ga", "Ga", "Ga", "Ga", "Ga", "As", "As", "As", "As", "As", "Ga", "Ga", "Ga", "Ga", "Ga", "As", "As", "As", "As", "As", "Ga", "Ga", "Ga", "Ga", "Ga", "As", "As", "As", "As", "As", "Ga", "Ga", "Ga", "Ga", "Ga", "As", "As", "As", "As", "As", "Ga", "Ga", "Ga", "Ga", "Ga", "As", "As", "As", "As", "As", "Ga", "Ga", "Ga", "Ga", "Ga", "As", "As", "As", "As", "As", "Ga", "Ga", "Ga", "Ga", "Ga", "As", "As", "As", "As", "As", "Ga", "Ga", "Ga", "Ga", "Ga", "Ga", "As", "As", "As", "As", "As", "Nb", "Nb", "Nb", "Nb", "Nb", "Nb", "Nb", "Nb", "Nb", "C", "C", "C", "C", "C", "C", "C", "C", "C", "Nb", "Nb", "Nb", "Nb", "Nb", "Nb", "Nb", "Nb", "Nb", "C", "C", "C", "C", "C", "C", "Nb", "Nb", "Nb", "Nb", "Nb", "Nb", "Nb", "Nb", "Nb", "C", "C", "C", "C", "C", "C", "C", "C", "C", "Nb", "Nb", "Nb", "Nb", "Nb", "Nb", "Nb", "Nb", "Nb", "C", "C", "C", "C", "C", "C"], "cartesian_positions_angstrom": [[-6.227, 7.697, -15.748], [-8.25, 10.035, -15.725], [-0.832, 6.4, -15.717], [-3.895, 5.669, -15.718], [-6.896, 4.648, -15.722], [0.498, 1.063, -15.712], [-9.272, 7.031, -15.72], [1.464, 4.355, -15.696], [-1.56, 3.356, -15.695], [-7.482, 6.435, -14.528], [-6.577, 9.588, -14.479], [-4.34, 7.322, -14.462], [0.149, 2.916, -14.448], [-3.0, 2.04, -14.443], [-2.101, 5.169, -14.426], [-5.23, 4.277, -14.426], [-9.658, 8.706, -14.428], [3.266, 3.817, -14.418], [-4.773, 9.132, -13.471], [1.91, 2.452, -13.304], [-0.308, 4.71, -13.28], [-3.474, 3.841, -13.285], [-1.187, 1.616, -13.268], [-7.866, 8.218, -13.274], [-5.712, 6.066, -13.264], [-2.522, 6.897, -13.251], [-11.053, 7.394, -13.249], [0.537, 1.187, -11.375], [-7.992, 6.297, -11.346], [-0.495, 6.442, -11.31], [-3.96, 5.832, -11.313], [-8.003, 9.878, -11.282], [1.442, 4.578, -11.12], [-1.602, 3.268, -11.13], [-6.026, 6.053, -9.929], [-5.962, 10.041, -9.866], [-9.888, 9.921, -9.677], [-2.184, 6.142, -9.607], [1.943, 4.087, -8.685], [-1.967, 3.91, -8.693], [-5.96, 8.024, -8.495], [-6.084, 4.156, -8.397], [-9.964, 7.927, -8.364], [-0.012, 3.993, -7.197], [-3.981, 3.955, -7.154], [3.977, 4.048, -7.134], [-7.95, 8.01, -7.024], [-4.039, 8.039, -6.984], [-0.013, 2.027, -5.71], [-8.015, 6.026, -5.614], [-8.036, 10.054, -5.692], [0.001, 5.976, -5.72], [-3.986, 5.967, -5.694], [-6.015, 10.024, -4.253], [-2.005, 6.015, -4.253], [-6.015, 6.015, -4.253], [2.005, 2.005, -4.253], [-2.005, 2.005, -4.253], [-10.024, 8.019, -2.835], [-6.015, 4.01, -2.835], [-6.015, 8.019, -2.835], [2.005, 4.01, -2.835], [-2.005, 4.01, -2.835], [-4.01, 8.019, -1.418], [0.0, 4.01, -1.418], [-4.01, 4.01, -1.418], [-8.019, 8.019, -1.418], [0.0, 0.0, -1.418], [-8.019, 6.015, 0.0], [0.0, 6.015, 0.0], [-4.01, 6.015, 0.0], [-8.019, 10.024, 0.0], [0.0, 2.005, 0.0], [-2.005, 6.015, 1.418], [2.005, 2.005, 1.418], [-2.005, 2.005, 1.418], [-6.015, 6.015, 1.418], [-6.015, 10.024, 1.418], [-2.005, 8.019, 2.835], [2.005, 4.01, 2.835], [-2.005, 4.01, 2.835], [-6.015, 8.019, 2.835], [-10.024, 8.019, 2.835], [0.0, 4.01, 4.253], [-8.019, 8.019, 4.253], [0.0, 0.0, 4.253], [-4.01, 4.01, 4.253], [-4.01, 8.019, 4.253], [-0.044, 6.031, 5.695], [-7.968, 10.001, 5.688], [-0.027, 2.001, 5.612], [-4.032, 6.029, 5.713], [-7.976, 6.013, 5.716], [1.98, 2.03, 6.96], [-2.012, 1.952, 7.026], [-5.95, 9.996, 7.149], [-2.053, 6.044, 7.153], [-5.995, 6.032, 7.2], [-10.158, 8.089, 8.381], [-1.951, 3.945, 8.4], [1.98, 3.95, 8.459], [-6.102, 4.084, 8.689], [-5.923, 7.993, 8.694], [-8.148, 8.242, 9.616], [-3.942, 3.878, 9.753], [-0.018, 3.936, 9.852], [3.96, 4.008, 9.868], [-5.272, 7.64, 11.128], [-6.599, 4.616, 11.123], [0.134, 5.949, 11.301], [-0.303, 1.928, 11.3], [-7.846, 10.035, 11.32], [-8.395, 6.55, 11.313], [-3.125, 5.55, 11.352], [-5.85, 9.525, 13.204], [-4.452, 4.129, 13.199], [-8.906, 8.571, 13.245], [-2.19, 1.882, 13.264], [-3.618, 7.233, 13.264], [-1.373, 5.072, 13.331], [-8.061, 11.76, 13.346], [0.909, 2.812, 13.345], [-6.714, 6.362, 13.353], [-2.695, 3.674, 14.412], [-10.284, 7.263, 14.436], [-1.804, 6.802, 14.431], [-7.176, 8.156, 14.433], [-9.338, 10.392, 14.444], [-4.915, 5.886, 14.434], [-4.047, 9.048, 14.438], [0.456, 4.598, 14.463], [-0.411, 1.518, 14.507], [-6.242, 4.469, 15.686], [-5.292, 7.791, 15.686], [-8.6, 6.818, 15.704], [-7.581, 9.833, 15.709], [-3.248, 5.475, 15.702], [0.071, 6.451, 15.706], [-10.598, 9.14, 15.717], [-0.882, 3.188, 15.725], [2.155, 4.189, 15.742], [-4.474, 4.157, 17.01], [0.897, 2.834, 17.023], [-5.803, 9.497, 17.012], [-8.899, 8.601, 17.023], [-3.574, 7.262, 17.001], [-2.224, 1.938, 17.024], [-4.792, 5.92, 18.313], [0.562, 4.588, 18.326], [-10.128, 7.255, 18.32], [-7.145, 8.279, 18.323], [-1.808, 6.947, 18.312], [-0.458, 1.601, 18.325], [-4.102, 8.967, 18.388], [-2.764, 3.626, 18.392], [-9.437, 10.31, 18.4], [-8.465, 6.834, 19.587], [-3.124, 5.502, 19.58], [2.234, 4.163, 19.589], [-5.347, 7.724, 19.584], [-0.002, 6.39, 19.585], [-10.685, 9.056, 19.586], [-6.239, 4.605, 19.58], [-0.889, 3.267, 19.587], [-7.564, 9.946, 19.591], [-6.596, 6.483, 20.777], [-1.251, 5.142, 20.766], [-7.922, 11.822, 20.778], [-3.549, 7.171, 20.849], [-2.204, 1.818, 20.851], [-8.882, 8.505, 20.859], [-5.899, 9.531, 20.862], [-4.574, 4.185, 20.845], [0.783, 2.839, 20.851], [-1.794, 6.848, 22.146], [-0.442, 1.48, 22.15], [-7.124, 8.19, 22.166], [-10.227, 7.28, 22.168], [-4.904, 5.949, 22.15], [0.455, 4.588, 22.146]]}, "structure_relaxed_in_r2scan": {"lattice_angstrom": [[4.01, 4.01, 0.0], [-12.029, 8.019, 0.0], [6.139, -1.395, 39.146]], "species": ["Nb", "Nb", "Nb", "Nb", "Nb", "Nb", "Nb", "Nb", "Nb", "C", "C", "C", "C", "C", "C", "C", "C", "C", "Nb", "Nb", "Nb", "Nb", "Nb", "Nb", "Nb", "Nb", "Nb", "As", "As", "As", "As", "As", "Ga", "Ga", "Ga", "Ga", "Ga", "Ga", "As", "As", "As", "As", "As", "Ga", "Ga", "Ga", "Ga", "Ga", "As", "As", "As", "As", "As", "Ga", "Ga", "Ga", "Ga", "Ga", "As", "As", "As", "As", "As", "Ga", "Ga", "Ga", "Ga", "Ga", "As", "As", "As", "As", "As", "Ga", "Ga", "Ga", "Ga", "Ga", "As", "As", "As", "As", "As", "Ga", "Ga", "Ga", "Ga", "Ga", "As", "As", "As", "As", "As", "Ga", "Ga", "Ga", "Ga", "Ga", "As", "As", "As", "As", "As", "Ga", "Ga", "Ga", "Ga", "Ga", "Ga", "As", "As", "As", "As", "As", "Nb", "Nb", "Nb", "Nb", "Nb", "Nb", "Nb", "Nb", "Nb", "C", "C", "C", "C", "C", "C", "C", "C", "C", "Nb", "Nb", "Nb", "Nb", "Nb", "Nb", "Nb", "Nb", "Nb", "C", "C", "C", "C", "C", "C", "Nb", "Nb", "Nb", "Nb", "Nb", "Nb", "Nb", "Nb", "Nb", "C", "C", "C", "C", "C", "C", "C", "C", "C", "Nb", "Nb", "Nb", "Nb", "Nb", "Nb", "Nb", "Nb", "Nb", "C", "C", "C", "C", "C", "C"], "cartesian_positions_angstrom": [[-6.246, 7.674, -15.719], [-8.259, 10.0, -15.699], [-0.836, 6.379, -15.724], [-3.906, 5.647, -15.69], [-6.883, 4.622, -15.71], [0.494, 1.04, -15.701], [-9.278, 7.026, -15.708], [1.468, 4.332, -15.669], [-1.56, 3.335, -15.674], [-7.491, 6.407, -14.52], [-6.574, 9.547, -14.456], [-4.36, 7.302, -14.457], [0.146, 2.901, -14.428], [-3.002, 2.005, -14.435], [-2.11, 5.138, -14.428], [-5.229, 4.247, -14.436], [-9.683, 8.675, -14.428], [3.255, 3.79, -14.418], [-4.776, 9.109, -13.458], [1.898, 2.389, -13.279], [-0.33, 4.701, -13.252], [-3.505, 3.793, -13.293], [-1.182, 1.595, -13.226], [-7.922, 8.178, -13.238], [-5.724, 6.024, -13.248], [-2.497, 6.877, -13.233], [-11.073, 7.355, -13.234], [0.564, 1.118, -11.356], [-8.03, 6.27, -11.301], [-0.547, 6.467, -11.311], [-3.973, 5.818, -11.291], [-7.928, 9.826, -11.255], [1.428, 4.617, -11.123], [-1.673, 3.319, -11.15], [-6.046, 6.068, -9.942], [-5.945, 10.068, -9.811], [-9.855, 9.943, -9.732], [-2.212, 6.174, -9.597], [1.962, 4.094, -8.683], [-1.974, 3.941, -8.686], [-5.957, 8.027, -8.465], [-6.076, 4.187, -8.367], [-9.969, 7.977, -8.339], [0.001, 4.006, -7.206], [-3.969, 3.969, -7.147], [3.965, 4.065, -7.124], [-7.947, 8.021, -7.016], [-4.035, 8.044, -6.971], [-0.013, 2.043, -5.696], [-8.018, 6.034, -5.604], [-8.028, 10.067, -5.677], [0.003, 5.986, -5.709], [-3.988, 5.974, -5.674], [-6.015, 10.024, -4.253], [-2.005, 6.015, -4.253], [-6.015, 6.015, -4.253], [2.005, 2.005, -4.253], [-2.005, 2.005, -4.253], [-10.024, 8.019, -2.835], [-6.015, 4.01, -2.835], [-6.015, 8.019, -2.835], [2.005, 4.01, -2.835], [-2.005, 4.01, -2.835], [-4.01, 8.019, -1.418], [0.0, 4.01, -1.418], [-4.01, 4.01, -1.418], [-8.019, 8.019, -1.418], [0.0, 0.0, -1.418], [-8.019, 6.015, 0.0], [0.0, 6.015, 0.0], [-4.01, 6.015, 0.0], [-8.019, 10.024, 0.0], [0.0, 2.005, 0.0], [-2.005, 6.015, 1.418], [2.005, 2.005, 1.418], [-2.005, 2.005, 1.418], [-6.015, 6.015, 1.418], [-6.015, 10.024, 1.418], [-2.005, 8.019, 2.835], [2.005, 4.01, 2.835], [-2.005, 4.01, 2.835], [-6.015, 8.019, 2.835], [-10.024, 8.019, 2.835], [0.0, 4.01, 4.253], [-8.019, 8.019, 4.253], [0.0, 0.0, 4.253], [-4.01, 4.01, 4.253], [-4.01, 8.019, 4.253], [-0.059, 6.02, 5.68], [-7.972, 10.003, 5.67], [-0.032, 2.005, 5.604], [-4.052, 6.032, 5.697], [-7.985, 6.015, 5.707], [1.979, 2.025, 6.95], [-2.023, 1.948, 7.019], [-5.965, 9.991, 7.146], [-2.074, 6.055, 7.14], [-6.01, 6.023, 7.212], [-10.194, 8.089, 8.366], [-2.015, 3.953, 8.373], [1.984, 3.946, 8.432], [-6.098, 4.062, 8.677], [-5.96, 8.012, 8.687], [-8.187, 8.281, 9.617], [-3.963, 3.857, 9.832], [-0.05, 3.931, 9.776], [3.937, 4.045, 9.9], [-5.335, 7.786, 11.147], [-6.6, 4.56, 11.134], [0.158, 5.863, 11.281], [-0.319, 2.001, 11.253], [-7.808, 10.05, 11.299], [-8.362, 6.579, 11.304], [-3.034, 5.534, 11.344], [-5.816, 9.56, 13.204], [-4.391, 4.134, 13.145], [-8.87, 8.579, 13.247], [-2.182, 1.93, 13.241], [-3.632, 7.22, 13.226], [-1.33, 5.088, 13.363], [-8.011, 11.748, 13.361], [0.939, 2.81, 13.329], [-6.72, 6.367, 13.364], [-2.658, 3.685, 14.432], [-10.261, 7.272, 14.458], [-1.778, 6.811, 14.406], [-7.144, 8.169, 14.426], [-9.321, 10.403, 14.463], [-4.916, 5.887, 14.424], [-4.016, 9.045, 14.453], [0.493, 4.596, 14.447], [-0.386, 1.506, 14.494], [-6.225, 4.459, 15.66], [-5.264, 7.8, 15.675], [-8.594, 6.816, 15.719], [-7.559, 9.829, 15.71], [-3.253, 5.469, 15.699], [0.108, 6.455, 15.699], [-10.57, 9.142, 15.715], [-0.873, 3.184, 15.712], [2.149, 4.178, 15.735], [-4.449, 4.165, 17.002], [0.922, 2.827, 17.025], [-5.777, 9.497, 17.018], [-8.883, 8.599, 17.027], [-3.558, 7.266, 16.992], [-2.208, 1.944, 17.027], [-4.775, 5.919, 18.293], [0.583, 4.585, 18.305], [-10.112, 7.25, 18.315], [-7.131, 8.28, 18.304], [-1.784, 6.94, 18.278], [-0.442, 1.608, 18.312], [-4.089, 8.952, 18.388], [-2.754, 3.62, 18.4], [-9.428, 10.286, 18.413], [-8.45, 6.822, 19.584], [-3.114, 5.486, 19.573], [2.25, 4.15, 19.584], [-5.341, 7.717, 19.571], [0.01, 6.383, 19.569], [-10.679, 9.051, 19.581], [-6.235, 4.601, 19.562], [-0.888, 3.264, 19.574], [-7.559, 9.943, 19.581], [-6.582, 6.482, 20.753], [-1.236, 5.144, 20.741], [-7.914, 11.821, 20.758], [-3.545, 7.147, 20.84], [-2.201, 1.803, 20.847], [-8.879, 8.492, 20.864], [-5.888, 9.52, 20.856], [-4.582, 4.174, 20.841], [0.788, 2.834, 20.852], [-1.793, 6.829, 22.116], [-0.439, 1.462, 22.135], [-7.113, 8.167, 22.148], [-10.231, 7.268, 22.146], [-4.909, 5.933, 22.135], [0.452, 4.592, 22.119]]}}, {"contact_face": "(001)", "contact_strains_percent": [3.4, -0.6], "area_angstrom2": 80.4, "formula": "C39As45Ga40Nb54", "electron_barrier_eV": 0.45, "hole_barrier_eV": 0.78, "interface_energy_J_per_m2": 0.95, "k_mesh": [6, 2, 1], "largest_force_eV_per_angstrom": 0.057, "relaxation_settled": true, "thickest_mixed_layer_angstrom": 0.0, "contact_atoms": 93, "contact_atoms_over_3.6_angstrom_from_the_semiconductors": 65, "structure_from_the_learned_potential": {"lattice_angstrom": [[4.01, 4.01, 0.0], [-12.029, 8.019, 0.0], [-2.884, 1.579, 39.337]], "species": ["Nb", "Nb", "Nb", "Nb", "Nb", "Nb", "Nb", "Nb", "Nb", "C", "C", "C", "C", "C", "C", "C", "C", "C", "Nb", "Nb", "Nb", "Nb", "Nb", "Nb", "Nb", "Nb", "Nb", "As", "As", "As", "As", "As", "Ga", "Ga", "Ga", "Ga", "Ga", "As", "As", "As", "As", "As", "Ga", "Ga", "Ga", "Ga", "Ga", "As", "As", "As", "As", "As", "Ga", "Ga", "Ga", "Ga", "Ga", "As", "As", "As", "As", "As", "Ga", "Ga", "Ga", "Ga", "Ga", "As", "As", "As", "As", "As", "Ga", "Ga", "Ga", "Ga", "Ga", "As", "As", "As", "As", "As", "Ga", "Ga", "Ga", "Ga", "Ga", "As", "As", "As", "As", "As", "Ga", "Ga", "Ga", "Ga", "Ga", "As", "As", "As", "As", "As", "Ga", "Ga", "Ga", "Ga", "Ga", "As", "As", "As", "As", "As", "Nb", "Nb", "Nb", "Nb", "Nb", "Nb", "Nb", "Nb", "Nb", "C", "C", "C", "C", "C", "C", "C", "C", "C", "Nb", "Nb", "Nb", "Nb", "Nb", "Nb", "Nb", "Nb", "Nb", "C", "C", "C", "C", "C", "C", "Nb", "Nb", "Nb", "Nb", "Nb", "Nb", "Nb", "Nb", "Nb", "C", "C", "C", "C", "C", "C", "C", "C", "C", "Nb", "Nb", "Nb", "Nb", "Nb", "Nb", "Nb", "Nb", "Nb", "C", "C", "C", "C", "C", "C"], "cartesian_positions_angstrom": [[0.352, 6.181, -15.822], [-5.005, 7.539, -15.808], [-2.714, 5.47, -15.809], [-5.973, 4.535, -15.799], [-0.671, 3.185, -15.798], [-8.041, 6.806, -15.782], [-7.339, 9.859, -15.779], [-10.318, 8.842, -15.778], [2.655, 4.156, -15.779], [-4.542, 5.857, -14.575], [-0.117, 1.417, -14.561], [-3.658, 8.979, -14.526], [-1.45, 6.707, -14.528], [-8.999, 10.283, -14.516], [0.774, 4.513, -14.514], [-2.355, 3.581, -14.517], [-9.934, 7.161, -14.491], [-6.795, 8.026, -14.467], [1.213, 2.686, -13.489], [-5.423, 9.42, -13.433], [-3.255, 7.169, -13.414], [-4.123, 4.05, -13.403], [-0.985, 4.956, -13.387], [-7.738, 11.688, -13.315], [-6.283, 6.227, -13.306], [-8.525, 8.449, -13.298], [-1.903, 1.829, -13.298], [0.04, 6.223, -11.398], [-8.146, 6.44, -11.384], [-4.052, 5.844, -11.379], [0.082, 1.65, -11.378], [-7.948, 10.044, -11.313], [-6.071, 6.045, -9.983], [-1.952, 1.97, -9.975], [-2.015, 6.003, -9.931], [-9.975, 9.998, -9.88], [-6.03, 10.018, -9.816], [-2.049, 8.036, -8.573], [-1.962, 3.983, -8.563], [1.978, 4.008, -8.526], [-5.988, 7.988, -8.496], [-10.02, 8.022, -8.449], [-4.011, 4.008, -7.161], [-0.004, 4.017, -7.08], [3.986, 4.017, -7.083], [-3.994, 8.0, -7.072], [-8.001, 8.018, -7.066], [-0.006, 2.008, -5.674], [-8.014, 6.004, -5.672], [-8.018, 10.029, -5.671], [-0.004, 6.034, -5.695], [-4.004, 5.986, -5.69], [-6.015, 10.024, -4.253], [-2.005, 6.015, -4.253], [-6.015, 6.015, -4.253], [2.005, 2.005, -4.253], [-2.005, 2.005, -4.253], [-10.024, 8.019, -2.835], [-6.015, 4.01, -2.835], [-6.015, 8.019, -2.835], [2.005, 4.01, -2.835], [-2.005, 4.01, -2.835], [-4.01, 8.019, -1.418], [0.0, 4.01, -1.418], [-4.01, 4.01, -1.418], [-8.019, 8.019, -1.418], [0.0, 0.0, -1.418], [-8.019, 6.015, 0.0], [0.0, 6.015, 0.0], [-4.01, 6.015, 0.0], [-8.019, 10.024, 0.0], [0.0, 2.005, 0.0], [-2.005, 6.015, 1.418], [2.005, 2.005, 1.418], [-2.005, 2.005, 1.418], [-6.015, 6.015, 1.418], [-6.015, 10.024, 1.418], [-2.005, 8.019, 2.835], [2.005, 4.01, 2.835], [-2.005, 4.01, 2.835], [-6.015, 8.019, 2.835], [-10.024, 8.019, 2.835], [0.0, 4.01, 4.253], [-8.019, 8.019, 4.253], [0.0, 0.0, 4.253], [-4.01, 4.01, 4.253], [-4.01, 8.019, 4.253], [-0.023, 6.019, 5.696], [-8.03, 10.024, 5.67], [-0.008, 2.011, 5.674], [-3.984, 6.01, 5.689], [-8.012, 6.009, 5.671], [-6.018, 10.012, 7.062], [-5.998, 6.003, 7.072], [-2.016, 2.015, 7.081], [1.992, 2.033, 7.085], [-2.006, 6.021, 7.164], [-10.036, 8.016, 8.448], [-5.994, 7.999, 8.49], [1.999, 4.04, 8.527], [-1.986, 3.972, 8.566], [-6.034, 4.059, 8.575], [-8.023, 8.042, 9.813], [-8.001, 11.98, 9.883], [-4.003, 4.031, 9.939], [0.027, 3.961, 9.975], [-4.052, 8.09, 9.971], [-8.042, 9.953, 11.317], [0.369, 1.928, 11.376], [-3.844, 6.08, 11.379], [-8.452, 6.149, 11.386], [-0.214, 5.98, 11.402], [0.159, 3.915, 13.298], [-6.45, 10.541, 13.294], [-4.226, 8.298, 13.309], [-9.689, 9.759, 13.313], [-2.953, 3.006, 13.384], [-2.054, 6.141, 13.403], [-5.172, 5.264, 13.403], [-7.423, 7.447, 13.428], [-0.695, 0.808, 13.481], [-6.029, 8.809, 14.467], [-9.175, 7.942, 14.486], [1.488, 5.251, 14.513], [-1.586, 4.372, 14.526], [-4.709, 3.466, 14.528], [-8.286, 11.023, 14.517], [-6.982, 5.676, 14.527], [0.574, 2.131, 14.562], [-3.865, 6.551, 14.572], [-10.858, 8.326, 15.765], [1.853, 3.366, 15.779], [-8.816, 6.043, 15.78], [-7.859, 9.362, 15.786], [-5.547, 7.017, 15.793], [-1.186, 2.69, 15.81], [-3.469, 4.724, 15.809], [-0.176, 5.673, 15.813], [-2.534, 7.991, 15.806], [-9.626, 9.682, 17.084], [-4.293, 8.346, 17.095], [-2.948, 3.0, 17.114], [0.146, 3.905, 17.106], [-6.535, 10.586, 17.088], [-5.212, 5.24, 17.098], [1.381, 5.239, 18.409], [-9.318, 7.914, 18.392], [-3.97, 6.576, 18.401], [0.69, 2.194, 18.411], [-5.999, 8.879, 18.405], [-4.664, 3.529, 18.415], [-8.296, 10.905, 18.466], [-6.964, 5.561, 18.468], [-1.613, 4.224, 18.481], [-10.986, 8.335, 19.654], [-5.644, 6.999, 19.654], [-0.289, 5.659, 19.666], [-7.873, 9.227, 19.661], [-2.528, 7.888, 19.665], [-1.184, 2.541, 19.676], [1.93, 3.431, 19.682], [-8.769, 6.109, 19.675], [-3.42, 4.768, 19.682], [-0.759, 0.86, 20.871], [-7.447, 7.546, 20.858], [-2.1, 6.208, 20.861], [-9.746, 9.574, 20.929], [-4.402, 8.242, 20.922], [-3.061, 2.888, 20.933], [-6.43, 10.543, 20.932], [-5.097, 5.195, 20.931], [0.26, 3.852, 20.941], [-9.206, 7.865, 22.236], [-3.86, 6.524, 22.225], [1.49, 5.181, 22.251], [0.576, 2.078, 22.246], [-6.114, 8.774, 22.235], [-4.776, 3.419, 22.231]]}, "structure_relaxed_in_r2scan": {"lattice_angstrom": [[4.01, 4.01, 0.0], [-12.029, 8.019, 0.0], [-2.866, 1.546, 39.275]], "species": ["Nb", "Nb", "Nb", "Nb", "Nb", "Nb", "Nb", "Nb", "Nb", "C", "C", "C", "C", "C", "C", "C", "C", "C", "Nb", "Nb", "Nb", "Nb", "Nb", "Nb", "Nb", "Nb", "Nb", "As", "As", "As", "As", "As", "Ga", "Ga", "Ga", "Ga", "Ga", "As", "As", "As", "As", "As", "Ga", "Ga", "Ga", "Ga", "Ga", "As", "As", "As", "As", "As", "Ga", "Ga", "Ga", "Ga", "Ga", "As", "As", "As", "As", "As", "Ga", "Ga", "Ga", "Ga", "Ga", "As", "As", "As", "As", "As", "Ga", "Ga", "Ga", "Ga", "Ga", "As", "As", "As", "As", "As", "Ga", "Ga", "Ga", "Ga", "Ga", "As", "As", "As", "As", "As", "Ga", "Ga", "Ga", "Ga", "Ga", "As", "As", "As", "As", "As", "Ga", "Ga", "Ga", "Ga", "Ga", "As", "As", "As", "As", "As", "Nb", "Nb", "Nb", "Nb", "Nb", "Nb", "Nb", "Nb", "Nb", "C", "C", "C", "C", "C", "C", "C", "C", "C", "Nb", "Nb", "Nb", "Nb", "Nb", "Nb", "Nb", "Nb", "Nb", "C", "C", "C", "C", "C", "C", "Nb", "Nb", "Nb", "Nb", "Nb", "Nb", "Nb", "Nb", "Nb", "C", "C", "C", "C", "C", "C", "C", "C", "C", "Nb", "Nb", "Nb", "Nb", "Nb", "Nb", "Nb", "Nb", "Nb", "C", "C", "C", "C", "C", "C"], "cartesian_positions_angstrom": [[0.332, 6.222, -15.782], [-5.048, 7.589, -15.799], [-2.735, 5.521, -15.77], [-5.984, 4.564, -15.764], [-0.715, 3.242, -15.76], [-8.068, 6.845, -15.737], [-7.365, 9.895, -15.742], [-10.357, 8.859, -15.744], [2.628, 4.203, -15.732], [-4.546, 5.893, -14.557], [-0.137, 1.443, -14.522], [-3.692, 9.02, -14.503], [-1.474, 6.755, -14.493], [-9.069, 10.33, -14.494], [0.747, 4.56, -14.489], [-2.377, 3.638, -14.501], [-9.942, 7.216, -14.449], [-6.807, 8.068, -14.466], [1.164, 2.756, -13.446], [-5.477, 9.453, -13.409], [-3.286, 7.212, -13.377], [-4.107, 4.071, -13.388], [-1.025, 5.01, -13.318], [-7.754, 11.69, -13.273], [-6.29, 6.288, -13.304], [-8.531, 8.513, -13.284], [-1.904, 1.897, -13.252], [0.073, 6.298, -11.348], [-8.147, 6.544, -11.375], [-4.029, 5.848, -11.338], [0.128, 1.588, -11.342], [-7.986, 10.065, -11.253], [-6.087, 6.03, -10.012], [-1.905, 1.958, -9.987], [-1.978, 5.941, -9.948], [-9.973, 9.987, -9.831], [-6.003, 9.978, -9.86], [-2.04, 8.01, -8.589], [-1.948, 3.948, -8.531], [1.978, 4.013, -8.498], [-5.979, 7.966, -8.49], [-10.012, 7.979, -8.441], [-4.013, 3.997, -7.166], [0.001, 4.011, -7.057], [3.993, 4.002, -7.08], [-3.982, 7.982, -7.081], [-7.992, 7.999, -7.066], [0.001, 1.998, -5.663], [-8.01, 5.989, -5.668], [-8.019, 10.015, -5.665], [-0.007, 6.032, -5.68], [-4.003, 5.979, -5.684], [-6.015, 10.024, -4.253], [-2.005, 6.015, -4.253], [-6.015, 6.015, -4.253], [2.005, 2.005, -4.253], [-2.005, 2.005, -4.253], [-10.024, 8.019, -2.835], [-6.015, 4.01, -2.835], [-6.015, 8.019, -2.835], [2.005, 4.01, -2.835], [-2.005, 4.01, -2.835], [-4.01, 8.019, -1.418], [0.0, 4.01, -1.418], [-4.01, 4.01, -1.418], [-8.019, 8.019, -1.418], [0.0, 0.0, -1.418], [-8.019, 6.015, 0.0], [0.0, 6.015, 0.0], [-4.01, 6.015, 0.0], [-8.019, 10.024, 0.0], [0.0, 2.005, 0.0], [-2.005, 6.015, 1.418], [2.005, 2.005, 1.418], [-2.005, 2.005, 1.418], [-6.015, 6.015, 1.418], [-6.015, 10.024, 1.418], [-2.005, 8.019, 2.835], [2.005, 4.01, 2.835], [-2.005, 4.01, 2.835], [-6.015, 8.019, 2.835], [-10.024, 8.019, 2.835], [0.0, 4.01, 4.253], [-8.019, 8.019, 4.253], [0.0, 0.0, 4.253], [-4.01, 4.01, 4.253], [-4.01, 8.019, 4.253], [-0.018, 6.022, 5.683], [-8.01, 10.025, 5.667], [0.005, 2.005, 5.665], [-3.974, 6.008, 5.688], [-7.992, 6.006, 5.671], [-5.993, 9.998, 7.072], [-5.976, 5.989, 7.089], [-2.008, 2.009, 7.063], [2.013, 2.025, 7.082], [-1.992, 6.02, 7.175], [-9.983, 8.012, 8.445], [-5.961, 7.988, 8.501], [2.0, 4.041, 8.503], [-1.945, 3.955, 8.546], [-6.001, 4.047, 8.6], [-7.976, 8.018, 9.872], [-7.982, 11.985, 9.833], [-3.936, 3.99, 9.969], [0.052, 3.914, 10.001], [-4.024, 8.099, 10.023], [-8.052, 10.006, 11.262], [0.426, 1.874, 11.357], [-3.839, 6.044, 11.354], [-8.541, 6.15, 11.388], [-0.276, 5.943, 11.371], [0.115, 3.891, 13.263], [-6.502, 10.527, 13.298], [-4.268, 8.312, 13.33], [-9.666, 9.759, 13.288], [-2.986, 3.024, 13.342], [-2.061, 6.123, 13.407], [-5.21, 5.285, 13.38], [-7.447, 7.484, 13.43], [-0.745, 0.834, 13.457], [-6.06, 8.813, 14.49], [-9.214, 7.936, 14.465], [1.462, 5.264, 14.496], [-1.622, 4.38, 14.518], [-4.738, 3.481, 14.507], [-8.319, 11.072, 14.516], [-7.009, 5.696, 14.523], [0.572, 2.137, 14.537], [-3.885, 6.552, 14.569], [-10.862, 8.341, 15.747], [1.831, 3.378, 15.746], [-8.835, 6.056, 15.761], [-7.883, 9.377, 15.773], [-5.582, 7.041, 15.797], [-1.209, 2.731, 15.796], [-3.505, 4.731, 15.778], [-0.194, 5.687, 15.783], [-2.544, 7.996, 15.794], [-9.647, 9.693, 17.069], [-4.304, 8.363, 17.09], [-2.962, 3.012, 17.101], [0.122, 3.916, 17.095], [-6.559, 10.593, 17.081], [-5.225, 5.245, 17.091], [1.351, 5.219, 18.374], [-9.348, 7.913, 18.374], [-3.985, 6.576, 18.387], [0.68, 2.19, 18.398], [-6.007, 8.887, 18.39], [-4.677, 3.523, 18.395], [-8.319, 10.907, 18.449], [-6.971, 5.571, 18.454], [-1.632, 4.225, 18.471], [-11.012, 8.336, 19.647], [-5.661, 7.014, 19.646], [-0.312, 5.663, 19.649], [-7.888, 9.238, 19.64], [-2.537, 7.902, 19.646], [-1.194, 2.553, 19.654], [1.922, 3.443, 19.654], [-8.77, 6.121, 19.646], [-3.417, 4.776, 19.656], [-0.772, 0.871, 20.843], [-7.454, 7.554, 20.827], [-2.099, 6.223, 20.836], [-9.76, 9.597, 20.908], [-4.404, 8.271, 20.903], [-3.075, 2.909, 20.903], [-6.441, 10.562, 20.927], [-5.098, 5.217, 20.915], [0.265, 3.885, 20.934], [-9.21, 7.877, 22.205], [-3.854, 6.542, 22.192], [1.485, 5.199, 22.225], [0.562, 2.085, 22.216], [-6.123, 8.775, 22.202], [-4.792, 3.426, 22.197]]}}], "notes_on_the_results": {"notes": ["in cell 2 the two interfaces together are rich in the semiconductor's anions, as the search could choose among a face's endings and add atoms; a real contact with fewer to draw on could have another barrier", "the search could add or remove atoms at the chemical potentials given, as if from a reservoir, and the interface energy includes what that gained; had the two crystals been their only source, with pure elements left over, the same cells would give 1.63 J/m², or less if those elements reacted in turn", "the calculated gap is 0.2 to 0.4 eV narrower than the measured one"]}, "run_times": ["structure search with the learned potential PET-MAD, 7 runs (104 to 225 atoms): 319 to 984 s each on 16 vCPUs (AMD EPYC, Intel Xeon).", "r²SCAN relaxation in our DFT code, 2 runs (178 to 180 atoms): 308 to 316 s each on 16 vCPUs (AMD EPYC).", "r²SCAN single point in our DFT code (180 atoms): 321 s on 60 vCPUs (AMD EPYC).", "r²SCAN single point in our DFT code (178 atoms): 104 s on 60 vCPUs (AMD EPYC)."]}